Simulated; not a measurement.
{"formula": "YbS", "space_group": "Fm-3m", "property": "the electronic and static permittivities, Born charges and optical vibrations at Γ", "method": {"name": "the dielectric response, starting from the crystal as relaxed in HSE06+D3", "program": "our DFT code", "run_in": "HSE06+D3", "as_run": ["Our DFT code calculated the response to a field and the vibrations at Γ by perturbation theory in HSE06+D3, for the relaxed crystal."], "by_quantity": ["birefringence: HSE06+D3, of the electrons alone, at long wavelengths; in size", "refractive index: HSE06+D3, of the electrons alone, at long wavelengths"], "in_general": "Perturbation theory gives the electronic permittivity and, except in most magnets, the Born charges. Where it can't take the ground state's functional, another stands in. Harmonic vibrations give the ions' part. Against measurements, r²SCAN's electronic permittivity was typically 5% off (HSE06's 2%), at worst 31% high or 66% low, and the top frequency 3%. Across 120 crystals, r²SCAN's static permittivity was typically 4% off below 20, and 21% above. Our DFT code gives the electrons' response and force constants. A repeat uses VASP. Our own scripts take slopes where runs give only forces or Berry phases, impose symmetry and sum rules, find the modes, and apply Gonze and Lee's formulas."}, "notes": ["Our DFT code calculated the response to a field and the vibrations at Γ by perturbation theory in HSE06+D3, for the relaxed crystal."], "values": {"electronic_permittivity": 7.24, "static_permittivity": 13.0, "refractive_index": 2.69, "birefringence": 0, "lowest_optical_vibration_at_Γ_in_cm⁻¹": 209, "highest_vibration_at_Γ_without_the_longitudinal_shift_in_cm⁻¹": 209, "highest_vibration_at_Γ_with_the_longitudinal_shift_in_cm⁻¹": 280}, "structure": {"cell": {"a": 5.593}, "sites": [["Yb", "4a", 0, 0, 0], ["S", "4b", 0.5, 0.5, 0.5]], "relaxed_in": "HSE06+D3", "starting_structure": "a measured one from the Crystallography Open Database"}, "notes_on_the_results": {"notes": ["Electronic permittivity ε∞, with the ions held: 7.24. Well below the gap and above the vibrations, the mean gives a refractive index of 2.690.", "Born charges in e, as means over directions: Yb +2.46, S −2.46.", "Static permittivity, with the ions free and the cell held: 13.0. The ions' part comes from the vibration at 209 cm⁻¹, whose kinetic energy is 84% S and 16% Yb.", "Optical vibrations at Γ, without the longitudinal shift, in cm⁻¹: 209* (×3). Those marked * are infrared-active. With the field that a long polar wave brings, the highest frequency in any direction is 280 cm⁻¹."]}, "run_times": {"this_calculation": ["Our DFT code, HSE06+D3 DFPT Γ-point phonons with their ground state (2 atoms, 1,024 k-points): 3.9 min on 16 vCPUs (Intel Xeon).", "Our DFT code, HSE06 single point (2 atoms, 6×6×6 k-mesh): 13 s on 16 vCPUs (AMD EPYC).", "Our DFT code, HSE06 DFPT permittivity and Born charges with their ground state (2 atoms, 6×6×6 k-mesh, 8×8×8 k-mesh for the field's response in a reduced basis, 4×4×4 k-mesh for the exact exchange in that response): 47 s on 16 vCPUs (Intel Xeon).", "Together these used 78 vCPU-minutes."]}}